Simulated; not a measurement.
{"formula": "KMgF3", "space_group": "Pm-3m", "property": "the electronic and static permittivities, Born charges and optical vibrations at Γ", "method": {"name": "a repeat of the dielectric response, starting from the crystal as relaxed in r²SCAN", "program": "VASP 6.6.1", "run_in": "r²SCAN", "the_first_calculation_was_run_in": "r²SCAN", "as_run": ["VASP calculated the response to a field from finite fields, and the vibrations at Γ from displacements in r²SCAN, for the crystal as our DFT code relaxed it."], "by_quantity": ["birefringence: r²SCAN, of the electrons alone, at long wavelengths; in size", "refractive index: r²SCAN, of the electrons alone, at long wavelengths"], "the_first_calculation_in_general": "Perturbation theory gives the electronic permittivity and, except in most magnets, the Born charges. Where it can't take the ground state's functional, another stands in. Harmonic vibrations give the ions' part. Against measurements, r²SCAN's electronic permittivity was typically 5% off (HSE06's 2%), at worst 31% high or 66% low, and the top frequency 3%. Across 120 crystals, r²SCAN's static permittivity was typically 4% off below 20, and 21% above. Our DFT code gives the electrons' response and force constants. A repeat uses VASP. Our own scripts take slopes where runs give only forces or Berry phases, impose symmetry and sum rules, find the modes, and apply Gonze and Lee's formulas.", "caveats": ["VASP's response to a field is on a fixed k-mesh, and unlike our DFT code's has no test of its own error."]}, "notes": ["VASP calculated the response to a field from finite fields, and the vibrations at Γ from displacements in r²SCAN, for the crystal as our DFT code relaxed it.", "VASP's response to a field is on a fixed k-mesh, and unlike our DFT code's has no test of its own error. We set its finite fields up to 2.5 times as strong as those from which VASP warns of tunnelling."], "values": {"electronic_permittivity": 2.01, "static_permittivity": 6.1, "refractive_index": 1.417, "birefringence": 0, "lowest_optical_vibration_at_Γ_in_cm⁻¹": 158, "highest_vibration_at_Γ_without_the_longitudinal_shift_in_cm⁻¹": 471, "highest_vibration_at_Γ_with_the_longitudinal_shift_in_cm⁻¹": 565}, "structure": {"cell": {"a": 3.981}, "sites": [["K", "1a", 0, 0, 0], ["Mg", "1b", 0.5, 0.5, 0.5], ["F", "3c", 0, 0.5, 0.5]], "relaxed_in": "r²SCAN", "starting_structure": "a measured one from the Crystallography Open Database"}, "notes_on_the_results": {"notes": ["Electronic permittivity ε∞, with the ions held: 2.01. Well below the gap and above the vibrations, the mean gives a refractive index of 1.417.", "Born charges in e, as means over directions: K +1.17, Mg +2.01, F −1.06.", "Static permittivity, with the ions free and the cell held: 6.15. Of the 4.14 that the ions add to the mean, 2.28 comes from the vibration at 158 cm⁻¹ (kinetic energy 67% K and 27% F), 1.27 from that at 296 cm⁻¹ (56% F and 44% Mg) and 0.59 from that at 471 cm⁻¹ (70% F and 30% Mg). The polar vibrations' mean frequency, weighted by what each adds and taken over inverse squares, is 196 cm⁻¹.", "Optical vibrations at Γ, without the longitudinal shift, in cm⁻¹: 158* (×3), 197 (×3), 296* (×3), 471* (×3). Those marked * are infrared-active. The lowest one's kinetic energy is 67% K and 27% F, and the highest one's 70% F and 30% Mg. With the field that a long polar wave brings, the highest frequency in any direction is 565 cm⁻¹, and that vibration's kinetic energy is 51% F and 47% Mg."]}, "run_times": {"this_calculation": ["VASP, r²SCAN finite-field permittivity and Born charges with their ground state (5 atoms, 5×5×5 k-mesh): 4.2 min on 16 vCPUs (Intel Xeon).", "VASP, r²SCAN forces in one displaced cell for Γ phonons, 8 runs (5 atoms, 128 k-points): 14 to 29 s each on 16 vCPUs, summing to 2.9 min.", "Together these used 1.9 vCPU-hours."]}}